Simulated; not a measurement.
{"formula": "RbPuI4", "space_group": "C2/m", "property": "effective masses", "method": {"name": "r²SCAN+rVV10 without spin–orbit coupling or phonons, as the bare bands' conductivity masses, averaged over each edge's carriers at 300 K", "program": "The DFT code and BoltzTraP2 26.3.1"}, "notes": ["The layers lie in the bc plane.", "A carrier's mass is the harmonic mean over directions.", "The distance to the next band is the least at one k-point, among the states within 0.1 eV of the edge.", "A density-of-states mass is that of one band with both spins which would hold as many carriers.", "The moments are held in their order, which a real crystal may have lost at 300 K. Another order, even of nearly the same energy, can halve or double a heavy mass.", "Values are capped at 50 mₑ. A heavier mass is only rough, and the interpolation's noise can make it far too light.", "In reality an actinide's 5f bands are much changed by spin–orbit coupling and by correlation, which are left out, so the figures for any edge that is made of them are only a rough guide.", "Coordinates of k are in the reciprocal axes of the conventional cell.", "The remaining notes are on the crystal's structure and ground state.", "A partly filled 5f shell has several states in r²SCAN, and a calculation can end in one that is up to 0.1 eV per atom above the lowest, with another gap and another ranking of the magnetic orders.", "r²SCAN puts the filled 5f levels of plutonium too high and the empty ones too low, so the real gap may be much wider than r²SCAN's, as it was by 1.5 to 2 eV in our tests of three dioxides.", "With spin–orbit coupling a gap in r²SCAN+rVV10 is usually too narrow, so it needn't be nearer the real one than the gap without.", "r²SCAN+rVV10 can choose the wrong magnetic order, or give one to a crystal that really has none."], "caution": "Some of these results are doubtful; see the notes after them.", "structure": {"cell": {"a": 13.581, "b": 4.727, "c": 9.063, "beta": 105.29}, "sites": [["Rb", "2a", 0, 0, 0], ["Pu", "2d", 0, 0.5, 0.5], ["I", "4i", 0.1257, 0, 0.4106], ["I", "4i", 0.3606, 0, 0.175]], "relaxed_in": "r²SCAN+rVV10", "starting_structure": "a calculated one from the Alexandria database"}, "values": {"electron_mass_mₑ": 7.3, "electron_masses_by_direction_mₑ": {"along b": 2.5, "along a": "over 50", "normal to the ab plane": "over 50"}, "electron_mass_within_layers_mₑ": 5.0, "electron_density_of_states_mass_mₑ": 7.5, "effective_density_of_conduction_states_at_300_K_per_cm3": 5.1e+20, "conduction_bottom_at": "near k = (0, 0.48, 0)", "distance_to_the_next_conduction_band_of_its_spin_eV": 0.2, "distance_to_the_conduction_bottom_of_the_other_spin_eV": 1.72, "hole_mass_mₑ": 21, "hole_masses_by_direction_mₑ": {"along b": 9.1, "at 16° from [101]": 40, "at 7° from [10−1]": "over 50"}, "hole_mass_within_layers_mₑ": 16, "hole_density_of_states_mass_mₑ": 8.9, "effective_density_of_valence_states_at_300_K_per_cm3": 6.7e+20, "valence_top_at": "Γ", "distance_to_the_next_valence_band_of_its_spin_eV": 0.0, "distance_to_the_valence_top_of_the_other_spin_eV": 0.72}, "ground_state": {"method": "r²SCAN+rVV10", "program": "dft", "energy_above_hull_meV_per_atom": 59, "magnetic_order": "ferromagnetic", "kind_of_order_is_decided_in_this_method": false}, "notes_on_the_results": {"notes": ["Electrons, whose edge lies at a point near k = (0, 0.48, 0): 2.54 mₑ along b, 73 along a and 850 normal to the ab plane, with a harmonic mean of 7.34. Within the layers the mass runs from 2.54 mₑ along b to 460 along c, with a harmonic mean of 5.05, or 4.84 with the heavier counted as 50. Their density-of-states mass, that of one band with both spins which would hold as many carriers as all their valleys do, is 7.49 mₑ. At the edge's own wavevector, the next band of its spin lies 0.27 eV higher. Among the states within 0.1 eV of the edge, that vertical distance falls to about 0.20 eV. The other spin's edge lies about 1.72 eV higher.", "Holes, whose edge lies at Γ: 9.07 mₑ along b, 40.5 at 16° from [101] and 99 at 7° from [10−1], with a harmonic mean of 20.7. Within the layers the mass runs from 9.07 mₑ along b to 64 along c, with a harmonic mean of 15.9, or 15.3 with the heavier counted as 50. Their density-of-states mass, that of one band with both spins which would hold as many carriers as all their valleys do, is 8.90 mₑ. At the edge's own wavevector, the next band of its spin lies 0.06 eV lower. Among the states within 0.1 eV of the edge, that vertical distance falls to zero. The other spin's edge lies about 0.72 eV lower.", "The gap of these bands, 0.83 eV, is well under HSE06's, 2.44, so their edges may be other states than the real ones, or have other shapes.", "The remaining notes are on the crystal's structure and ground state.", "The ground state's moments on plutonium are the spins alone, without the orbital moments that spin–orbit coupling brings. The real moments on plutonium, and their order, may be quite different, or they may vanish.", "The magnetic order is undecided, since the lowest states are too close to rank with confidence.", "The gap depends on the order: in r²SCAN+rVV10 and on the same k-points, another state, with opposed spins and no net moment, has a gap that is 0.20 eV wider."], "on_the_method": {"known_error": "We have no test on magnets or on bands as narrow as its electrons' and holes', whose masses depend strongly on the functional, and whose real carriers often hop as small polarons."}}, "run_times": {"this_property": ["r²SCAN+rVV10 single point with band energies, 6 runs (6 atoms, 180 k-points, spin-polarised): from 34 s (bands at 1 k-point) to 2.1 min (bands at 320 k-points) on 16 vCPUs, summing to 7.9 min.", "BoltzTraP2, band interpolation and Boltzmann transport (6 atoms, 6 bands, 416 irreducible k-points): 5 s on 4 vCPUs (Intel Xeon).", "Together these used 2.1 vCPU-hours."]}}